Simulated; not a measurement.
{"material": "amorphous SiO₂/largely crystalline HfO₂ with an oxide layer of 75% Nb and 25% Al", "family": "dipole layers between amorphous silica and largely crystalline hafnia", "design": {"dopant": "Nb", "codopant": "Al", "share": 25}, "added_cations_1e14_per_cm2": {"Al": 1.81, "Nb": 5.44}, "method": "Learned potentials made this structure. NEP89 quenched the two films, and PET-MAD relaxed them, and then, with every mass set to 25 u, melted the middle of the stack at 5000 K, held it at 3200 K for 4.5 ps, cooled it to 1400 K in 9 ps and then to 100 K, and relaxed it. r²SCAN at 500 eV (PAW, Γ point, dipole correction) then relaxed it for up to 12 steps, towards 0.12 eV/Å. Atoms tagged 0 stayed where the potentials put them, and those tagged 2 moved as one body. The undoped stacks' and crystalline oxides' values were calculated beforehand in the DFT code, with the same PAW files. A threshold shift is the vacuum step of a blank, which is the same stack with a layer of HfO₂, less this stack's.", "check_against_measurements": "This method missed its check: for six elements, differences between mean shifts were 0.32 V off, where 0.25 was allowed and predicting no change gives 0.44. That supports a large change's direction, and not its size. The other quantities are unchecked. Measured with Al alone, in other stacks: +40 mV for each 10¹⁴/cm² (Suarez-Segovia et al., IEEE Electron Device Letters), and +0.12 V for 0.56 nm of its oxide (Zheng et al., IEEE Transactions on Electron Devices, 2022). No measured shift was compared for Nb.", "limits": "There is no silicon channel, gate metal or fixed charge, and the layer was put at the interface by hand. The potentials have no explicit long-range electrostatics. PET-MAD's energies favour large dipoles more than r²SCAN's do, so it probably exaggerates differences between layers. The slab's free faces can set its gap. The melt's height is fixed by an assumed volume for each oxide, which the added thickness mostly repeats.", "note": "This is one small glass. Its step scatters from glass to glass by 0.6 to 1.2 V, depending on the layer, so only the mean of many is a prediction. A state's shares are as the DFT code divides it among the atoms, and another division would give other shares.", "zero_of_the_shifts": "The blank only adds HfO₂ to HfO₂, which should shift nothing, yet its vacuum step lies 0.26 ± 0.05 V from that of the stack with no layer, for an unknown cause. So the zero of these shifts is unsure by about that much, and those from the blank were mostly more negative than the measured ones. This layer's mean shift is negative from the blank and positive from the stack with no layer, so the calculation doesn't show which way it moves a threshold.", "threshold_shift_of_all_cells_V": {"mean": -0.023, "standard_error": 0.067, "cells": 127, "mean_from_the_stack_with_no_layer": 0.238}, "r2SCAN": {"vacuum_step_hafnia_less_silica_eV": -1.577, "slab_gap_eV": 3.152, "highest_filled_state_shares": {"O": 0.96, "Si": 0.0, "Hf": 0.04, "Nb": 0.0, "Al": 0.0}, "lowest_empty_state_shares": {"O": 0.32, "Si": 0.0, "Hf": 0.06, "Nb": 0.62, "Al": 0.0}, "threshold_shift_V": 0.406, "largest_force_left_eV_per_angstrom": 0.107, "dopants": {"Al": {"effective_coordination_number": 3.85, "oxygen_bond_angstrom": 1.766, "share_of_its_oxygens_on_Si": 0.75, "share_of_its_oxygens_on_Hf": 0.25}, "Nb": {"effective_coordination_number": 4.59, "oxygen_bond_angstrom": 1.911, "share_of_its_oxygens_on_Si": 0.24, "share_of_its_oxygens_on_Hf": 0.66}}, "Si_O_Si_bridges": 41, "oxygens_on_one_Si": 14, "O_O_bonds": 0}, "structure_from_the_learned_potentials": {"cell_angstrom": [10.5, 10.5, 29.0], "elements": "O O O O O Si Si O O O O O O O Si O O Si O O O Si Si Si Si O O Si O O O Si O Si O O O O O O O Si O O O Si O Si O O Si Si O O Si O Si O O Si Si O O O Si O Si O O Si O Si Hf Hf Hf Hf Hf O O O O Hf O O Hf O Hf Hf Hf O O O O Hf O Hf O O O O O O O O O O O O O O O Hf Hf O Hf O Hf O O O Hf O Hf O O O O Hf O Hf O Hf Hf Hf O O O O O O O O O Hf O O O Nb O O O Nb O O O O O O O Nb Nb O Nb Al O Al O O Nb O", "tags": "11101111001111100001111010001011000001101101100001000001001011000110000121212121212221212211122211122221221121121221221211112211111121221221221111111111111111111111111111", "positions_angstrom": [[2.43, 8.334, 13.08], [2.501, 8.396, 10.452], [2.144, 4.781, 9.813], [6.349, 4.383, 5.493], [6.858, 8.959, 9.02], [3.287, 7.954, 11.785], [3.362, 5.002, 10.857], [8.856, 1.226, 14.768], [3.03, 7.819, 5.845], [0.044, 4.913, 8.223], [10.464, 0.372, 9.502], [3.733, 2.341, 14.405], [8.093, 0.195, 10.751], [6.263, 7.16, 13.592], [2.935, 1.458, 10.617], [4.617, 9.996, 6.014], [5.6, 1.878, 5.499], [1.66, 4.864, 8.28], [2.139, 3.711, 7.247], [3.324, 6.357, 11.723], [6.84, 9.821, 13.296], [6.21, 4.953, 9.717], [2.501, 9.254, 9.094], [7.954, 4.515, 5.757], [6.282, 8.467, 12.585], [3.749, 8.804, 8.194], [10.024, 2.492, 7.179], [2.183, 3.877, 5.626], [6.481, 3.344, 9.446], [4.959, 3.397, 7.572], [9.813, 1.933, 11.881], [10.334, 5.426, 13.346], [3.728, 3.622, 5.196], [8.817, 10.15, 5.893], [9.662, 0.844, 5.161], [1.021, 2.878, 5.031], [1.15, 9.013, 8.192], [0.392, 4.448, 12.149], [7.399, 8.183, 11.436], [2.187, 6.271, 7.684], [0.351, 4.754, 14.771], [2.626, 1.364, 13.633], [5.723, 0.973, 7.972], [9.341, 8.551, 9.656], [2.672, 0.278, 9.562], [6.803, 7.678, 8.044], [1.872, 5.429, 5.218], [10.202, 9.527, 8.676], [5.679, 7.827, 6.875], [3.234, 0.941, 12.145], [5.149, 3.364, 5.945], [10.038, 2.383, 5.551], [9.385, 9.998, 7.394], [8.171, 4.303, 7.372], [5.798, 0.552, 6.39], [4.216, 2.179, 9.901], [9.48, 3.697, 8.121], [8.848, 3.365, 5.011], [1.587, 2.382, 10.749], [4.233, 8.568, 6.68], [7.934, 9.118, 10.237], [9.152, 3.019, 9.526], [7.244, 10.468, 6.01], [8.555, 5.945, 5.24], [9.135, 7.288, 5.96], [4.631, 5.104, 9.888], [5.343, 2.381, 8.758], [8.223, 7.359, 7.319], [0.26, 7.228, 6.138], [1.817, 6.752, 6.173], [8.934, 8.699, 5.158], [0.684, 2.84, 12.029], [0.92, 1.286, 23.553], [10.094, 1.458, 19.774], [3.514, 3.036, 22.468], [5.567, 9.445, 16.852], [8.762, 6.536, 22.445], [1.001, 3.805, 17.428], [2.398, 4.785, 22.172], [6.135, 6.392, 19.245], [7.643, 4.787, 22.16], [2.76, 10.07, 18.59], [4.885, 3.04, 23.941], [7.327, 10.031, 23.978], [6.179, 1.285, 23.564], [1.329, 8.664, 18.834], [3.515, 6.538, 22.465], [9.939, 4.767, 19.918], [8.76, 10.036, 22.444], [2.071, 3.034, 23.989], [5.673, 5.095, 16.338], [0.83, 6.289, 19.709], [8.724, 5.029, 13.405], [6.179, 4.786, 23.561], [10.129, 3.036, 23.92], [0.924, 4.784, 23.555], [9.068, 4.853, 18.087], [3.499, 3.887, 12.013], [3.65, 2.451, 17.517], [4.924, 1.292, 21.983], [4.925, 8.286, 21.981], [7.328, 6.536, 23.976], [2.07, 6.537, 23.982], [3.888, 8.089, 18.235], [7.644, 8.286, 22.157], [10.171, 1.29, 21.963], [9.442, 10.065, 20.234], [8.875, 2.997, 20.315], [10.172, 8.29, 21.965], [6.61, 6.257, 8.859], [4.467, 8.12, 15.518], [6.181, 8.284, 23.56], [8.7, 8.174, 16.291], [7.327, 3.037, 23.978], [0.923, 8.287, 23.552], [3.71, 6.578, 20.334], [3.512, 10.039, 22.464], [4.883, 10.039, 23.936], [6.669, 7.418, 16.584], [2.069, 10.037, 23.985], [5.442, 3.028, 16.828], [8.899, 6.516, 20.384], [10.073, 8.144, 19.809], [3.772, 9.826, 20.264], [10.13, 6.537, 23.919], [4.884, 6.538, 23.941], [0.848, 3.251, 19.975], [5.124, 8.221, 19.862], [6.05, 3.893, 18.527], [4.788, 4.842, 19.845], [7.324, 2.326, 12.552], [2.368, 6.786, 18.549], [8.761, 3.037, 22.445], [8.37, 0.584, 12.936], [2.396, 1.289, 22.17], [10.172, 4.785, 21.967], [6.955, 5.101, 11.171], [2.399, 8.29, 22.172], [4.922, 4.791, 21.982], [9.026, 8.012, 18.147], [10.128, 10.042, 23.918], [7.643, 1.286, 22.167], [8.802, 6.137, 16.061], [7.181, 5.667, 17.616], [9.2, 1.315, 17.913], [3.271, 4.949, 18.409], [1.391, 2.408, 13.402], [5.157, 6.536, 15.039], [1.181, 6.497, 16.9], [1.908, 0.054, 14.29], [4.798, 8.574, 11.926], [8.058, 1.318, 16.451], [3.804, 10.341, 17.015], [1.54, 1.178, 18.863], [5.756, 4.284, 13.794], [3.588, 3.195, 20.233], [7.579, 9.839, 16.175], [6.197, 9.332, 18.705], [0.118, 6.997, 13.341], [7.246, 4.134, 12.725], [10.489, 5.169, 16.547], [9.98, 9.79, 12.853], [0.789, 8.961, 13.827], [9.376, 1.456, 10.205], [10.443, 8.766, 15.486], [3.978, 3.951, 13.671], [7.479, 3.111, 16.314], [3.687, 5.495, 14.552], [2.351, 3.097, 18.692], [6.079, 1.109, 16.803]]}, "structure_after_r2SCAN": {"cell_angstrom": [10.5, 10.5, 29.0], "elements": "O O O O O Si Si O O O O O O O Si O O Si O O O Si Si Si Si O O Si O O O Si O Si O O O O O O O Si O O O Si O Si O O Si Si O O Si O Si O O Si Si O O O Si O Si O O Si O Si Hf Hf Hf Hf Hf O O O O Hf O O Hf O Hf Hf Hf O O O O Hf O Hf O O O O O O O O O O O O O O O Hf Hf O Hf O Hf O O O Hf O Hf O O O O Hf O Hf O Hf Hf Hf O O O O O O O O O Hf O O O Nb O O O Nb O O O O O O O Nb Nb O Nb Al O Al O O Nb O", "tags": "11101111001111100001111010001011000001101101100001000001001011000110000121212121212221212211122211122221221121121221221211112211111121221221221111111111111111111111111111", "positions_angstrom": [[2.365, 8.317, 13.062], [2.508, 8.343, 10.442], [2.151, 4.756, 9.81], [6.349, 4.383, 5.493], [6.856, 8.949, 9.034], [3.26, 7.916, 11.798], [3.356, 4.971, 10.872], [8.767, 1.036, 14.86], [3.03, 7.819, 5.845], [0.044, 4.913, 8.223], [10.456, 0.364, 9.517], [3.755, 2.293, 14.459], [8.094, 0.167, 10.78], [6.238, 7.138, 13.65], [2.952, 1.426, 10.654], [4.617, 9.996, 6.014], [5.6, 1.878, 5.499], [1.66, 4.864, 8.28], [2.139, 3.711, 7.247], [3.308, 6.318, 11.748], [6.825, 9.788, 13.309], [6.217, 4.94, 9.703], [2.501, 9.23, 9.103], [7.954, 4.515, 5.757], [6.259, 8.423, 12.616], [3.749, 8.804, 8.194], [10.024, 2.492, 7.179], [2.183, 3.877, 5.626], [6.482, 3.325, 9.44], [4.959, 3.397, 7.572], [9.823, 1.888, 11.912], [10.331, 5.353, 13.402], [3.728, 3.622, 5.196], [8.817, 10.15, 5.893], [9.662, 0.844, 5.161], [1.021, 2.878, 5.031], [1.15, 9.013, 8.192], [0.4, 4.392, 12.198], [7.377, 8.158, 11.452], [2.187, 6.271, 7.684], [0.278, 4.624, 14.813], [2.63, 1.294, 13.685], [5.723, 0.973, 7.972], [9.339, 8.547, 9.663], [2.672, 0.241, 9.611], [6.803, 7.678, 8.044], [1.872, 5.429, 5.218], [10.202, 9.527, 8.676], [5.679, 7.827, 6.875], [3.25, 0.914, 12.189], [5.149, 3.364, 5.945], [10.038, 2.383, 5.551], [9.385, 9.998, 7.394], [8.171, 4.303, 7.372], [5.798, 0.552, 6.39], [4.222, 2.151, 9.916], [9.48, 3.697, 8.121], [8.848, 3.365, 5.011], [1.599, 2.342, 10.787], [4.233, 8.568, 6.68], [7.929, 9.094, 10.257], [9.163, 3.004, 9.528], [7.244, 10.468, 6.01], [8.555, 5.945, 5.24], [9.135, 7.288, 5.96], [4.645, 5.076, 9.93], [5.334, 2.373, 8.758], [8.223, 7.359, 7.319], [0.26, 7.228, 6.138], [1.817, 6.752, 6.173], [8.934, 8.699, 5.158], [0.696, 2.788, 12.069], [0.712, 0.906, 23.662], [9.9, 1.1, 19.87], [3.307, 2.656, 22.577], [5.473, 9.192, 16.969], [8.555, 6.156, 22.553], [0.823, 3.397, 17.412], [2.19, 4.405, 22.281], [5.908, 6.023, 19.29], [7.435, 4.407, 22.269], [2.578, 9.686, 18.736], [4.678, 2.66, 24.05], [7.12, 9.65, 24.087], [5.972, 0.905, 23.673], [1.118, 8.3, 19.009], [3.308, 6.158, 22.574], [9.691, 4.414, 20.024], [8.553, 9.656, 22.552], [1.864, 2.654, 24.098], [5.514, 4.816, 16.32], [0.602, 5.934, 19.903], [8.705, 5.018, 13.406], [5.972, 4.406, 23.67], [9.922, 2.656, 24.028], [0.716, 4.404, 23.664], [8.89, 4.522, 18.164], [3.477, 3.842, 12.018], [3.446, 2.148, 17.523], [4.717, 0.912, 22.091], [4.717, 7.906, 22.09], [7.121, 6.156, 24.084], [1.862, 6.156, 24.09], [3.644, 7.725, 18.383], [7.436, 7.906, 22.266], [9.964, 0.91, 22.072], [9.226, 9.707, 20.343], [8.669, 2.626, 20.429], [9.965, 7.91, 22.074], [6.585, 6.25, 8.841], [4.404, 7.95, 15.584], [5.974, 7.904, 23.668], [8.629, 7.866, 16.341], [7.12, 2.657, 24.086], [0.716, 7.907, 23.661], [3.516, 6.19, 20.455], [3.305, 9.659, 22.573], [4.676, 9.659, 24.045], [6.552, 7.113, 16.648], [1.861, 9.657, 24.094], [5.221, 2.721, 16.784], [8.651, 6.163, 20.479], [9.849, 7.789, 19.92], [3.583, 9.455, 20.396], [9.923, 6.157, 24.028], [4.676, 6.158, 24.05], [0.622, 2.935, 19.984], [4.926, 7.839, 19.958], [5.784, 3.559, 18.52], [4.572, 4.452, 19.916], [7.35, 2.311, 12.611], [2.132, 6.426, 18.748], [8.553, 2.657, 22.554], [8.355, 0.533, 12.974], [2.189, 0.908, 22.278], [9.964, 4.404, 22.076], [7.004, 5.085, 11.134], [2.191, 7.91, 22.28], [4.715, 4.411, 22.091], [8.91, 7.694, 18.196], [9.92, 9.662, 24.027], [7.436, 0.906, 22.275], [8.657, 5.822, 16.125], [6.988, 5.324, 17.656], [9.035, 1.03, 18.01], [3.026, 4.594, 18.53], [1.41, 2.351, 13.441], [5.131, 6.389, 15.075], [0.957, 6.146, 17.084], [1.905, -0.003, 14.357], [4.77, 8.533, 11.967], [7.923, 1.046, 16.522], [3.712, 10.044, 17.245], [1.362, 0.806, 18.994], [5.731, 4.319, 13.726], [3.382, 2.808, 20.298], [7.511, 9.552, 16.295], [6.026, 8.964, 18.83], [0.13, 6.918, 13.413], [7.247, 4.128, 12.7], [10.328, 4.815, 16.617], [9.974, 9.733, 12.928], [0.751, 8.883, 13.912], [9.371, 1.444, 10.23], [10.358, 8.585, 15.551], [3.962, 3.906, 13.668], [7.302, 2.835, 16.402], [3.629, 5.419, 14.554], [2.148, 2.722, 18.731], [5.929, 0.817, 16.774]]}, "run_times": ["melt and quench of 2 cells with the learned potential PET-MAD, 64 runs (170 atoms): 2,141 to 6,332 s each on 4 vCPUs (AMD EPYC, Intel Xeon).", "r²SCAN relaxation, 128 runs (170 atoms): 119 to 1,205 s each on 16 vCPUs (AMD EPYC, Intel Xeon).", "HSE06 single point, 4 runs (170 atoms): 407 to 812 s each on 16 vCPUs (AMD EPYC)."]}